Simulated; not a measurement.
{"formula": "SrSeO4", "space_group": "P2_1/c", "property": "spin–orbit splittings at the band edges", "method": {"name": "r²SCAN with spin–orbit coupling", "program": "dft", "known_error": "In our tests on 11 semiconductors with no atom heavier than tellurium, r²SCAN's split-off energies were typically 5% under the measured ones (in Carrier and Wei, arXiv:cond-mat/0403409), while its gaps are usually too narrow, and its spin splittings have had only one test against measurement (Sakano et al., arXiv:1205.3005)."}, "notes": ["The bands, and so the gap, were made self-consistent with spin–orbit coupling, with no atom moved.", "The crystal has an inversion, which with time reversal keeps every level twofold, so no band's spins are split.", "Coordinates of k are in the reciprocal axes of the conventional cell.", "The remaining notes are on the crystal's structure and ground state.", "The gap in r²SCAN is typically 20 to 30% too narrow, by our tests."], "structure": {"cell": {"a": 6.87, "b": 7.355, "c": 8.665, "beta": 127.01}, "sites": [["Sr", "4e", 0.1789, 0.1568, 0.2796], ["Se", "4e", 0.3085, 0.6649, 0.1935], ["O", "4e", 0.1164, 0.6622, 0.6147], ["O", "4e", 0.1913, 0.5047, 0.2469], ["O", "4e", 0.3288, 0.6098, 0.0194], ["O", "4e", 0.4109, 0.2152, 0.1241]], "relaxed_in": "r²SCAN", "starting_structure": "a measured one from the Crystallography Open Database"}, "values": {"r²SCAN_gap_without_the_coupling_eV": 4.67, "r²SCAN_gap_with_the_coupling_eV": 4.67, "valence_top_at": "zone-boundary point k = (0.5, 0, 0)", "conduction_bottom_at": "Γ", "valence_spin_splitting_meV": 0, "valence_spin_splitting_coefficient_α_eV_Å": 0, "conduction_spin_splitting_meV": 0, "conduction_spin_splitting_coefficient_α_eV_Å": 0}, "ground_state": {"method": "r²SCAN", "program": "dft", "energy_above_hull_meV_per_atom": 0, "magnetic_order": "none"}, "notes_on_the_results": {"notes": ["Without the coupling, neither edge is a threefold level that lies clear of the other bands, so no split-off energy is given."]}, "run_times": {"this_property": ["r²SCAN+SOC single point with band energies (24 atoms, 36 k-points, with a search for the band edges): 11 min on 16 vCPUs (AMD EPYC)."]}}